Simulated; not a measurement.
{"formula": "HfNbMnFe", "space_group": "P4mm", "property": "magnetocrystalline anisotropy and orbital moments", "method": {"name": "r²SCAN with spin–orbit coupling, in the projected form, by second variation, summed by tetrahedra", "program": "dft", "known_error": "On 20 ferromagnetic metals in our tests, given their measured structures and orders, it had the measured easy direction for 16 and the anisotropy constant within a factor of two for 10, but another order can reverse its sign. r²SCAN has no unique form for spins that can tilt. On 60 random magnets with small cells, in the DFT code but with smearing, older PAW data and coarser k-meshes, the spin–orbit part in its multicollinear form, which we trust less, differed from the projected form's by a median of 21%, and had the other sign for 6. In the projected form, second variation came within 10% of self-consistent runs for 56 of the 58 of those that had both."}, "notes": ["With so heavy an element, second variation can be a third off a self-consistent result.", "The anisotropy is for 0 K, and includes the dipolar energy. We haven't tested the orbital moments against measurements.", "The remaining notes are on the crystal's structure and ground state.", "r²SCAN puts the magnetic metals Cr, Fe and Co too low in energy beside many of their compounds, so one that has been made can seem unstable, most of all where that element is among its competing phases.", "r²SCAN can give a metal moments that are too large, or that the real one lacks, and can choose the wrong order."], "structure": {"cell": {"a": 3.101, "c": 6.18}, "sites": [["Hf", "1a", 0, 0, 0], ["Nb", "1a", 0, 0, 0.4971], ["Mn", "1b", 0.5, 0.5, 0.2625], ["Fe", "1b", 0.5, 0.5, 0.7392]], "relaxed_in": "r²SCAN", "starting_structure": "a calculated one from the Alexandria database"}, "values": {"anisotropy_constant_MJ_per_m3": 0.3, "anisotropy_energy_meV_per_magnetic_atom": 0.11, "easy_axis": "c", "direction_is_clear_of_the_k_point_error": false, "orbital_moments_μB": {"spins along c": {"Hf": -0.017, "Nb": -0.002, "Fe": 0.024}, "spins along [110]": {"Hf": -0.013, "Nb": -0.004, "Fe": 0.02}}}, "ground_state": {"method": "r²SCAN", "program": "dft", "energy_above_hull_meV_per_atom": 144, "magnetic_order": "antiferromagnetic"}, "notes_on_the_results": {"notes": ["In the calculated order, spins are parallel out to 4.39 Å, and opposed in all of the Fe–Fe pairs at 6.18 Å and in none at 6.20 Å. The real crystal's pattern can be another.", "Spin–orbit coupling is added to the collinear state by second variation. In r²SCAN the spin moments within atomic spheres are Hf ±0.15, Nb ±0.20, Mn ±0.07, Fe ±1.22 μB.", "The easy axis comes out as c. Spins at right angles to it, along [110], cost 0.110 meV per magnetic atom more, so K = 0.295 MJ/m³, to within about 0.152 from the k-points and how they are summed. K is too near its error, so which direction is easier isn't settled.", "In meV per magnetic atom, the energy along [110] less that along c is made of +0.109 from spin–orbit coupling in second variation with smearing, +0.007 from removing the smearing and −0.007 from the dipolar fields between the atoms (without a sample's shape). Half the change in each element's spin–orbit energy is Hf +0.163, Nb −0.111, Mn +0.017, Fe +0.037. That splits what two elements cause together equally between them, and would add up to the first part if second order were exact.", "Orbital moments are means over a site's atoms, projected on orthogonalised (Löwdin) atomic orbitals, in second variation, and positive where parallel to the atom's spin.", "The dipolar part is summed over the spin density of the run without spin–orbit coupling. It leaves out each atom's field on itself, taking an atom to be all the points that lie nearest to it. With touching spheres as the atoms, it would be −0.005 meV per magnetic atom, in place of −0.007.", "In its projected form, r²SCAN sees the spin density only along the direction that is being tested, so a tilt of the spins away from that direction has no exchange field.", "The finest k-mesh has 7,776 points. The directions' energies are summed on it by tetrahedra, which have no smearing but converge more slowly with the k-mesh. The density, the spin and orbital moments and the elements' shares have a Gaussian smearing of 0.1 eV. The PAW data and the cutoff, of 561 eV, are the defaults of the DFT code."]}, "run_times": {"this_property": ["r²SCAN single point (8 atoms, 288 k-points, spin-polarised): 35 s on 4 vCPUs (Intel Xeon).", "NumPy and SciPy, dipolar sum over the spin density: 4 s on 4 vCPUs (Intel Xeon).", "r²SCAN single point with force-theorem magnetic anisotropy, continued from the converged state, 2 runs (8 atoms, 288 k-points, spin-polarised): 5.2 min (2,304-point k-mesh for the non-self-consistent bands) and 13 min (7,776-point k-mesh for the non-self-consistent bands) on 4 vCPUs (Intel Xeon).", "Together these used 77 vCPU-minutes."]}}